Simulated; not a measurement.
{"material": "amorphous Ge₃₇As₂₃Se₄₀", "family": "selector and phase-change alloys", "design": {"base": "Ge", "second": "Se", "second_percent": 40, "third": "As", "third_percent": 23, "fourth": null, "fourth_percent": 0}, "nominal_atomic_percent": {"As": 23.0, "Ge": 37.0, "Se": 40.0}, "method": "One cell of this glass, which learned potentials quenched from the melt and DFT then relaxed. One cell's values scatter about the glass's. The melts were cooled under a load, which was chosen to bring six trial glasses near their measured densities. So fast a quench leaves more disorder than a real glass has, and the composition may really crystallise or unmix. VASP then calculated the cells in r²SCAN+rVV10 at one k-point, without spin. A cell counts as relaxed if no force is over 0.15 eV/Å. A learned potential proposes how the ions follow a strain or a field, and directions in which it slides are pinned. That can leave one cell's modulus a fifth too high. The moduli are Voigt's averages, an upper bound. Neighbours are counted within 0.4 Å of the sum of their covalent radii but not across four-membered rings, and their means are over the atoms. The mean bond length averages each kind of bond's median. The formation energy is from the elements' crystals and molecules, whose runs had their own cutoff and k-meshes, with no correction. The electrons' responses are plain r²SCAN's. The spectrum is of independent electrons on a finer mesh, with the empty bands raised by HSE06's shift. Tauc's line is fitted where α is 100,000 to 400,000 per cm. The index is at 1550 nm, from that spectrum alone. The index leaves out the defects' absorption, below the Tauc gap or under 0.25 eV in r²SCAN. A nearly gapless cell's index can be a fifth from the others'.", "check_against_measurements": {"summary": "Against measurements on chalcogenide films and glasses, this method's mean error, and its root-mean-square error in a change, were: density 3% low and 4% (32 cases, and 1 with no value); Young's modulus 14% low and 20% (32 cases); index 7% high and 11% (18 cases); dielectric constant κ 4% high and 24% (8 cases, and 2 with no value); Tauc gap 22% low and 29% (27 cases). Over amorphous materials of all sorts, they were 1% high and 2% for 50 bond lengths, and 1% high and 13% for 53 coordination numbers. Between like materials the Tauc gap did no better than predicting no change. There were too few cases to judge dielectric constant κ. No formation energy or thermal conductivity was compared.", "properties": {"density": {"bar": "met", "least_change_taken_as_resolved": "10%"}, "Young's modulus": {"bar": "missed, with an error in a change of 20%, against a bar of 13% and 44% for predicting no change", "least_change_taken_as_resolved": "22%"}, "refractive index": {"bar": "missed, with an error in a change of 11%, against a bar of 3.5% and 22% for predicting no change", "least_change_taken_as_resolved": "13%"}, "mean bond length": {"bar": "missed, with an error in a change of 2.7% among films, against a bar of 2% and 22% for predicting no change", "least_change_taken_as_resolved": "4%"}, "mean coordination number": {"bar": "missed, with an error in a change of 13% (15% among films), against a bar of 10% and 69% for predicting no change", "least_change_taken_as_resolved": "17%"}}, "failed": {"Tauc gap, between like materials": "an error in a change of 29%, against a bar of 9% and 24% for predicting no change"}}, "atoms_in_the_cell": {"As": 24, "Ge": 38, "Se": 41}, "density_g_per_cm3": 4.661, "youngs_modulus_gpa": 29.884, "mean_coordination": 2.971, "mean_bond_length_angstrom": 2.44, "formation_energy_ev_per_atom": -0.1, "bulk_modulus_gpa": 20.898, "shear_modulus_gpa": 11.843, "failures": [], "structure_from_the_learned_potential": {"cubic_cell_side_angstrom": 14.058, "positions_angstrom": {"As": [[12.343, 8.472, 8.906], [0.686, 5.829, 4.225], [0.697, 5.216, 6.631], [2.797, 7.016, 3.751], [5.073, 0.581, 10.352], [2.509, 1.448, 5.216], [6.668, 4.558, 9.966], [8.184, 4.796, 2.497], [7.884, 13.155, 8.041], [1.103, 11.328, 9.515], [13.529, 0.818, 13.708], [2.575, 11.573, 3.878], [13.24, 12.353, 10.714], [4.895, 10.14, 6.639], [8.09, 4.509, 0.032], [7.507, 0.144, 10.253], [10.77, 1.826, 1.178], [0.53, 1.117, 8.064], [3.944, 13.453, 8.489], [2.906, 10.548, 1.653], [10.032, 0.045, 13.637], [9.969, 5.745, 10.944], [0.734, 0.032, 11.72], [9.81, 3.32, 11.325]], "Ge": [[6.246, 10.281, 0.498], [8.655, 2.402, 2.33], [12.036, 6.12, 12.15], [6.171, 6.056, 8.073], [4.775, 8.439, 13.264], [6.527, 5.137, 5.712], [12.689, 13.663, 8.676], [12.721, 6.427, 7.639], [10.23, 10.103, 7.451], [3.476, 2.464, 1.14], [4.58, 0.676, 6.455], [8.503, 12.322, 3.166], [8.043, 13.452, 0.906], [13.765, 10.147, 7.843], [12.012, 2.677, 10.316], [3.08, 5.128, 7.374], [5.563, 5.188, 12.191], [2.467, 13.977, 3.251], [4.935, 11.524, 4.578], [1.551, 8.564, 2.191], [13.807, 8.146, 10.778], [1.011, 3.554, 13.447], [13.387, 3.046, 6.968], [3.742, 5.87, 1.732], [8.668, 6.557, 12.959], [1.235, 11.926, 0.484], [5.759, 11.83, 8.206], [13.713, 7.97, 4.828], [12.041, 12.96, 0.442], [2.284, 5.717, 13.772], [10.33, 3.591, 13.672], [5.277, 2.75, 9.174], [10.422, 3.351, 4.972], [7.393, 11.97, 11.384], [11.707, 4.243, 8.344], [0.546, 13.964, 1.711], [8.754, 10.028, 0.31], [7.028, 8.922, 6.3]], "Se": [[13.415, 9.258, 2.908], [12.615, 2.413, 4.834], [6.575, 10.63, 2.934], [1.036, 13.869, 6.144], [9.351, 10.81, 12.171], [12.162, 8.451, 12.472], [12.171, 5.026, 0.158], [1.35, 3.15, 1.881], [6.767, 7.514, 11.859], [10.479, 4.996, 3.224], [4.998, 3.903, 2.254], [3.974, 7.085, 8.3], [9.697, 7.866, 0.558], [1.034, 7.723, 0.043], [1.718, 9.449, 10.849], [0.02, 5.758, 10.936], [7.672, 7.912, 8.355], [4.086, 4.546, 5.343], [1.179, 9.131, 6.315], [6.234, 12.564, 13.516], [8.857, 1.602, 4.544], [12.581, 13.324, 2.746], [5.705, 10.668, 10.326], [10.797, 0.956, 8.937], [3.449, 6.411, 11.782], [6.644, 7.364, 4.603], [3.375, 2.672, 12.882], [8.675, 10.509, 5.615], [2.409, 12.635, 12.601], [9.69, 4.201, 7.056], [9.328, 11.645, 9.152], [11.617, 7.324, 5.701], [13.203, 10.963, 13.872], [12.314, 11.865, 6.906], [4.146, 0.252, 1.682], [5.539, 7.325, 1.259], [6.01, 13.599, 4.916], [10.16, 10.89, 2.019], [6.264, 2.219, 7.076], [2.945, 3.328, 8.935], [6.998, 1.521, 0.913]]}}, "structure_relaxed_by_dft": {"cubic_cell_side_angstrom": 14.057, "positions_angstrom": {"As": [[12.291, 8.562, 8.952], [0.664, 5.792, 4.305], [0.705, 5.342, 6.728], [2.82, 6.937, 3.834], [5.079, 0.653, 10.367], [2.468, 1.492, 5.202], [6.788, 4.592, 9.922], [8.186, 4.772, 2.435], [7.821, 13.153, 8.007], [1.162, 11.36, 9.413], [13.606, 1.131, 13.537], [2.483, 11.646, 3.952], [13.342, 12.401, 10.704], [4.854, 10.183, 6.61], [8.205, 4.428, 14.035], [7.522, 0.124, 10.239], [10.834, 1.722, 1.258], [0.561, 1.175, 8.075], [3.912, 13.522, 8.539], [2.821, 10.658, 1.719], [10.241, 13.975, 13.72], [10.115, 5.6, 10.923], [0.866, 0.124, 11.642], [9.875, 3.182, 11.331]], "Ge": [[6.0, 10.245, 0.473], [8.668, 2.361, 2.333], [12.243, 5.944, 12.035], [6.284, 6.098, 8.004], [3.965, 8.468, 13.257], [6.576, 5.192, 5.607], [12.733, 13.666, 8.66], [12.623, 6.494, 7.681], [10.206, 10.156, 7.4], [3.525, 2.448, 1.217], [4.533, 0.726, 6.465], [8.349, 12.455, 3.133], [8.065, 13.419, 0.79], [13.719, 10.198, 7.825], [12.082, 2.598, 10.312], [3.106, 5.22, 7.425], [5.785, 5.297, 12.163], [2.314, 14.015, 3.237], [4.893, 11.623, 4.586], [1.605, 8.563, 2.232], [13.918, 8.084, 10.665], [0.908, 3.34, 13.69], [13.442, 3.136, 6.975], [3.676, 5.781, 1.785], [8.835, 6.478, 12.916], [1.102, 11.975, 0.51], [5.694, 11.848, 8.235], [13.635, 7.933, 4.798], [11.491, 12.327, 1.038], [2.328, 5.541, 13.692], [10.424, 3.454, 13.676], [5.313, 2.82, 9.18], [10.431, 3.399, 4.986], [7.416, 11.92, 11.329], [11.723, 4.25, 8.372], [0.384, 14.025, 1.629], [8.576, 9.84, 0.244], [7.011, 9.009, 6.261]], "Se": [[13.352, 9.033, 2.739], [12.663, 2.559, 4.831], [6.503, 10.726, 2.917], [0.986, 13.9, 6.143], [9.343, 10.74, 12.217], [12.43, 8.247, 12.527], [12.415, 4.804, 0.052], [1.408, 3.185, 2.054], [6.969, 7.519, 11.917], [10.469, 5.009, 3.195], [5.092, 3.908, 2.254], [4.087, 7.156, 8.311], [9.815, 7.82, 0.551], [1.496, 7.93, 13.951], [1.841, 9.391, 10.598], [0.172, 5.68, 10.683], [7.742, 8.001, 8.295], [4.077, 4.608, 5.382], [1.085, 9.144, 6.252], [6.244, 12.543, 13.44], [8.876, 1.636, 4.592], [12.592, 13.243, 2.929], [5.659, 10.645, 10.326], [10.816, 0.9, 9.016], [3.555, 6.422, 11.743], [6.709, 7.446, 4.535], [3.34, 2.766, 12.959], [8.579, 10.725, 5.652], [2.361, 12.615, 12.65], [9.691, 4.111, 7.131], [9.312, 11.672, 9.149], [11.547, 7.317, 5.682], [13.07, 11.005, 13.866], [12.292, 11.93, 6.877], [4.053, 0.204, 1.684], [5.179, 7.487, 1.16], [5.999, 13.683, 4.922], [10.002, 10.754, 2.165], [6.234, 2.287, 7.055], [2.968, 3.421, 8.993], [6.964, 1.447, 0.989]]}}, "run_times": ["melt and quench on a learned NEP in LAMMPS, and an anneal on PET-MAD-S 1.6, 6 runs (97 to 103 atoms): 826 to 1,262 s each on 4 vCPUs (AMD EPYC, Intel Xeon).", "r²SCAN+rVV10 relaxation in VASP, 6 runs (97 to 103 atoms): 461 to 1,266 s each on 16 vCPUs (AMD EPYC, Intel Xeon).", "r²SCAN response to a field in VASP, 4 runs (97 to 103 atoms): 1,868 to 2,882 s each on 16 vCPUs (AMD EPYC).", "r²SCAN+rVV10 force constants in VASP, 4 runs (97 to 103 atoms): 585 to 840 s each on 16 vCPUs (AMD EPYC, Intel Xeon).", "r²SCAN+rVV10 elastic constants in VASP, 6 runs (97 to 103 atoms): 530 to 1,184 s each on 16 vCPUs (AMD EPYC, Intel Xeon).", "HSE06 levels in VASP, 4 runs (97 to 103 atoms): 124 to 215 s each on 16 vCPUs (AMD EPYC, Intel Xeon).", "r²SCAN optical spectrum in VASP, 4 runs (97 to 103 atoms): 336 to 531 s each on 16 vCPUs (AMD EPYC, Intel Xeon)."]}